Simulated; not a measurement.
{"formula": "NiCuP", "space_group": "F-43m", "property": "relaxed structure and formation energy", "method": {"name": "r²SCAN", "program": "dft", "known_error": "On compounds other than oxides and halides in our tests, it missed measured formation enthalpies by 0.06 eV per atom and volumes by 1.6% on average. Its competing phases and elements may have used any of our builds. Put on one zero, their energies agreed within 0.13 meV per atom in nine of ten, but about one magnetic run in fifty ended in another state."}, "notes": ["A learned potential took the relaxation's first steps, and DFT finished it. No distortion of lower symmetry was looked for, except any that an order of spins or orbitals brings, so the crystal may be unstable against one.", "The hull is built from a list of measured and predicted phases of these elements, in the same method. Most of those were relaxed by a learned potential and then loosely by DFT, which in a few left the potential's cell as it was.", "In our tests the cohesive energies of 22 transition metals missed by 0.4 eV per atom on average, and a compound carries its elements' errors in proportion.", "The states at the Fermi level are averaged over about 0.1 eV.", "The formation energy is relative to ferromagnetic fcc Ni, fcc Cu and black P (measured enthalpies usually start from red P or else from white P, which lies higher).", "Our list of phases has no other structure of this formula, so none was compared."], "values": {"formation_energy_eV_per_atom": -0.275, "energy_above_hull_meV_per_atom": 52, "cohesive_energy_eV_per_atom": 4.25, "band_gap_eV": 0.0, "states_at_fermi_level_per_eV_per_atom": 0.55, "unenhanced_sommerfeld_coefficient_mJ_per_K2_per_mol_of_atoms": 1.29, "density_g_per_cm3": 6.77, "volume_Å3_per_atom": 12.52, "magnetic_order": "none", "dimensions_of_bonding": 3, "is_polar": false, "nearest_neighbours_Å": {"Cu–P": 2.3, "Ni–P": 2.3}, "neighbours": {"Ni": "4 P at 2.30 Å and 6 Cu at 2.66 Å [NiP₄ tetrahedron]", "Cu": "4 P at 2.30 Å and 6 Ni at 2.66 Å [CuP₄ tetrahedron]", "P": "4 Ni at 2.30 Å and 4 Cu at 2.30 Å [PNi₄Cu₄ cube]"}, "shortest_distances_of_other_pairs_Å": {"Ni–Ni": 3.76, "Cu–Cu": 3.76}, "lowest_mixture_of_other_formulas": [{"formula": "Ni5P4", "space_group": "P6_3mc", "share_of_atoms": 0.6, "formation_energy_eV_per_atom": -0.504, "structure_is_from": "the Materials Project"}, {"formula": "Cu2P", "space_group": "Fm-3m", "share_of_atoms": 0.2, "formation_energy_eV_per_atom": -0.123, "structure_is_from": "Alexandria"}, {"formula": "Cu", "share_of_atoms": 0.2}], "energy_above_that_mixture_meV_per_atom": 52}, "structure": {"cell": {"a": 5.316}, "sites": [["Ni", "4a", 0, 0, 0], ["Cu", "4b", 0.5, 0.5, 0.5], ["P", "4c", 0.25, 0.25, 0.25]], "relaxed_in": "r²SCAN", "before_relaxation": {"source": "a calculated one from the Alexandria database", "space_group": "F-43m", "cell": {"a": 5.362}, "sites": [["Ni", "4a", 0, 0, 0], ["Cu", "4b", 0.5, 0.5, 0.5], ["P", "4c", 0.25, 0.25, 0.25]]}}, "notes_on_the_results": {"notes": ["Through its 4 P, Ni shares edges with 6 Cu, and corners with 12 Ni (Ni–P–Ni 109°) and 4 Cu. Through its 4 P, Cu shares edges with 6 Ni, and corners with 4 Ni and 12 Cu (Cu–P–Cu 109°).", "No lower state came from starting with parallel or opposed spins."]}, "run_times": {"relaxation_and_ground_state": ["The learned potential PET-OMat, first guess at the structure, which DFT may not use (3 atoms): 10 s on 4 vCPUs (AMD EPYC).", "r²SCAN single point, 7 runs: from 4 s (3 atoms, 1,024 k-points, light settings) to 14 s (6 atoms, 512 k-points, spin-polarised, light settings) on 4 vCPUs (AMD EPYC), summing to 52 s.", "r²SCAN relaxation, 2 runs (3 atoms): 11 s (1,024 k-points, 5 steps) and 17 s (18×18×18 k-mesh, 4 steps) on 4 vCPUs (AMD EPYC).", "r²SCAN single point with band energies (3 atoms, 11×11×11 k-mesh, bands at 182 k-points): 8 s on 4 vCPUs (AMD EPYC).", "Together these used 6.5 vCPU-minutes."]}}